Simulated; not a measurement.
{"formula": "Mg2CuIn", "space_group": "I4/mmm", "property": "electric field gradients and quadrupole couplings", "method": {"name": "r²SCAN", "program": "dft", "known_error": "In our tests on 74 crystals, 83 quadrupole couplings of various elements lay typically 10% from the measured ones, and within 25% four times in five, though small ones can be far off."}, "notes": ["The gradients are for atoms at rest. Vzz is the tensor's principal value of largest size. A coupling is the size of eQVzz/h, for the isotope's tabulated quadrupole moment Q (Stone, IAEA, INDC(NDS)-0833, 2021).", "Spin–orbit coupling is left out, which can move the gradients at and beside In. In our tests it moved some heavy elements' by next to nothing, and Bi's in Bi₂Se₃ by over half."], "caution": "Some of these results are doubtful; see the notes after them.", "structure": {"cell": {"a": 4.29, "c": 8.126}, "sites": [["Mg", "4d", 0, 0.5, 0.25], ["Cu", "2a", 0, 0, 0], ["In", "2b", 0, 0, 0.5]], "relaxed_in": "r²SCAN", "starting_structure": "a calculated one from the Alexandria database"}, "values": {"sites": {"Mg": {"Vzz_1e21_V_per_m2": 0.17, "asymmetry": 0.0, "isotope": "25Mg", "quadrupole_coupling_size_MHz": 0.797, "highest_NQR_line_MHz": 0.239}, "Cu": {"Vzz_1e21_V_per_m2": 0.94, "asymmetry": 0.0, "Vzz_axis": "along c", "isotope": "63Cu", "quadrupole_coupling_size_MHz": 4.99, "highest_NQR_line_MHz": 2.49}, "In": {"Vzz_1e21_V_per_m2": -2.01, "asymmetry": 0.0, "isotope": "115In", "quadrupole_coupling_size_MHz": 37.5, "highest_NQR_line_MHz": 6.25}}}, "ground_state": {"method": "r²SCAN", "program": "dft", "energy_above_hull_meV_per_atom": 97, "magnetic_order": "none"}, "notes_on_the_results": {"notes": ["By Löwdin's projections, Cu's d orbitals hold 9.82 electrons, and dxy + dx²−y² − (dxz + dyz)/2 − dz² is −0.02, with z along the axis of Vzz. These counts move charge from anions to cations, so they compare only between sites with like neighbours, and to about 0.03 electron. A positive imbalance makes Vzz more positive, but uneven p orbitals, which aren't counted, often outweigh it.", "At Mg and In, a coarser mesh of k-points may change the gradient by up to a quarter, or by 0.04 × 10²¹ V/m² where it is small."]}, "run_times": {"this_property": ["r²SCAN single point with electric field gradients (4 atoms, 16,000 k-points): 19 s on 16 vCPUs (Intel Xeon).", "r²SCAN single point with electric field gradients (4 atoms, 5,488 k-points): 29 s on 4 vCPUs (Intel Xeon).", "r²SCAN single point (4 atoms, 15×15×15 k-mesh): 45 s on 4 vCPUs (Intel Xeon).", "Together these used 10 vCPU-minutes."]}}